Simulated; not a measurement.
{"formula": "NiPtSnO6", "space_group": "P4_2nm", "property": "altermagnetism and spin splitting", "method": {"name": "r²SCAN+U (U = 2.4 eV on Ni)", "program": "dft", "known_error": "Its classing of a given order agreed with a second analysis for all 137 antiferromagnets in our tests, so it is as sure as the calculated order and structure."}, "notes": ["In the calculated order, spins are parallel out to 3.15 Å, and opposed in half of the Ni–Pt pairs at 3.60 Å and in all of the Ni–Ni pairs at 4.59 Å. The real crystal's pattern can be another.", "The values leave out spin–orbit coupling.", "The remaining notes are on the crystal's structure and ground state.", "The magnetic orders were compared without spin–orbit coupling, which is strong on Pt, and can change which is lowest.", "r²SCAN+U can choose the wrong magnetic order, or give one to a crystal that really has none."], "caution": "The crystal's structure or ground state is in some doubt; see the notes after the results.", "values": {"is_altermagnet": false, "largest_spin_moment_within_a_sphere_μB": 1.58, "best_other_order_less_best_altermagnet_meV_per_magnetic_atom": -21}, "structure": {"cell": {"a": 4.595, "c": 9.411}, "sites": [["Ni", "2a", 0, 0, 0], ["Pt", "2a", 0, 0, 0.335], ["Sn", "2a", 0, 0, 0.668], ["O", "4c", 0.1875, 0.1875, 0.1702], ["O", "4c", 0.1945, 0.1945, 0.4943], ["O", "4c", 0.204, 0.204, 0.8357]], "relaxed_in": "r²SCAN+U (U = 2.4 eV on Ni)", "starting_structure": "a calculated one from the Alexandria database"}, "ground_state": {"method": "r²SCAN+U", "program": "dft", "energy_above_hull_meV_per_atom": 89, "magnetic_order": "antiferromagnetic"}, "notes_on_the_results": {"notes": ["It isn't an altermagnet, since a translation takes one spin's atoms to the other's, which makes the two spins' bands the same at every k-point. Of the orders that were searched, the best altermagnet lies 21 meV per Ni or Pt atom higher. That compares the best order of each sort on the structure and k-points of the search's rougher runs, and so leaves out what each gains by relaxing.", "The remaining notes are on the crystal's structure and ground state.", "The crystal comes out as a metal with its U, which suits insulators: a U favours moments, and an order of charges or orbitals that would open a gap can be missed."]}}